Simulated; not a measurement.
{"material": "amorphous Si₅₉Y₃₅Ge₆ oxide", "family": "silicate glasses and oxynitrides", "design": {"base": "Si", "second": "Y", "second_percent": 35, "third": "Ge", "third_percent": 6, "fourth": null, "fourth_percent": 0, "nitrogen": 0}, "nominal_atomic_percent": {"Ge": 2.12, "O": 64.6, "Si": 20.88, "Y": 12.39}, "method": "One cell of this glass, which learned potentials quenched from the melt and DFT then relaxed. One cell's values scatter about the glass's. Springs kept the hot anions from pairing. So fast a quench leaves more disorder than a real glass has, and the composition may really crystallise or unmix. VASP then calculated the cells in r²SCAN+rVV10 at one k-point, without spin. A cell counts as relaxed if no force is over 0.15 eV/Å. A learned potential proposes how the ions follow a strain or a field, and directions in which it slides are pinned. That can leave one cell's modulus a fifth too high. The moduli are Voigt's averages, an upper bound. Neighbours are counted within 1.32 times the cation's usual distance to its three nearest anions, and their means are over the cations. The mean bond length averages each kind of bond's median. The formation energy is from the elements' crystals and molecules, whose runs had their own cutoff and k-meshes, with no correction. The electrons' responses are plain r²SCAN's. The spectrum is of independent electrons on a finer mesh, with the empty bands raised by HSE06's shift. Tauc's line is fitted where α is 30,000 to 200,000 per cm, and no gap is given where it ends well below the cells' lowest transitions. The index is at 633 nm, from ε∞ in a finite field, with that spectrum's dispersion.", "check_against_measurements": {"summary": "Against measurements on dense films and bulk glasses of oxides and oxynitrides, this method's mean error, and its root-mean-square error in a change, were: density 1% low and 5% (45 cases); Young's modulus 18% low and 21% (29 cases); index 1% high and 3% (34 cases); dielectric constant κ 3% low and 37% (76 cases); Tauc gap 13% low and 23% (31 cases, and 1 with no value). Over amorphous materials of all sorts, they were 1% high and 2% for 50 bond lengths, and 1% high and 13% for 53 coordination numbers. No formation energy or thermal conductivity was compared.", "properties": {"density": {"bar": "met", "least_change_taken_as_resolved": "12%"}, "Young's modulus": {"bar": "missed, with an error in a change of 21% (23% among films), against a bar of 11% and 64% for predicting no change", "least_change_taken_as_resolved": "26%"}, "refractive index": {"bar": "missed, with an error in a change of 4.1% among films, against a bar of 3.5% and 19% for predicting no change", "least_change_taken_as_resolved": "7%"}, "dielectric constant κ": {"bar": "missed, with an error in a change of 37% (45% among films), against a bar of 15% and 90% for predicting no change", "least_change_taken_as_resolved": "57%"}, "Tauc gap": {"bar": "missed, with an error in a change of 23%, against a bar of 9% and 39% for predicting no change", "least_change_taken_as_resolved": "26%"}, "mean bond length": {"bar": "missed, with an error in a change of 2.7% among films, against a bar of 2% and 22% for predicting no change", "least_change_taken_as_resolved": "4%"}, "mean coordination number": {"bar": "missed, with an error in a change of 13% (15% among films), against a bar of 10% and 69% for predicting no change", "least_change_taken_as_resolved": "17%"}}}, "atoms_in_the_cell": {"Ge": 2, "O": 62, "Si": 20, "Y": 12}, "density_g_per_cm3": 3.436, "youngs_modulus_gpa": 85.761, "mean_coordination": 4.971, "mean_bond_length_angstrom": 1.955, "formation_energy_ev_per_atom": -3.179, "bulk_modulus_gpa": 66.457, "shear_modulus_gpa": 33.372, "failures": [], "structure_from_the_learned_potential": {"cubic_cell_side_angstrom": 11.101, "positions_angstrom": {"Ge": [[10.741, 3.204, 3.487], [6.65, 2.141, 10.204]], "O": [[6.079, 8.863, 6.437], [6.122, 2.697, 6.079], [9.829, 6.801, 1.176], [3.874, 11.029, 9.691], [0.139, 4.609, 0.318], [5.169, 2.286, 0.785], [7.001, 0.183, 6.646], [7.053, 1.112, 4.181], [4.906, 10.307, 0.973], [10.582, 4.634, 7.346], [10.417, 10.233, 4.017], [3.457, 1.408, 7.52], [10.95, 9.063, 9.42], [0.748, 0.213, 2.161], [3.888, 7.617, 5.608], [7.889, 8.485, 2.135], [9.997, 3.555, 5.006], [5.341, 2.594, 9.264], [2.767, 3.731, 4.406], [4.272, 7.135, 8.841], [1.127, 7.719, 3.86], [1.187, 6.908, 9.186], [4.722, 0.743, 5.207], [7.62, 2.883, 0.45], [9.769, 2.426, 2.164], [2.571, 2.557, 0.068], [1.942, 10.734, 4.629], [1.523, 11.001, 8.437], [4.011, 4.526, 10.441], [10.175, 9.407, 1.239], [5.382, 7.022, 0.24], [3.352, 5.476, 6.769], [9.506, 7.105, 8.65], [5.767, 9.833, 3.524], [10.763, 2.709, 9.186], [8.106, 4.487, 6.42], [3.537, 7.459, 2.742], [1.189, 3.153, 2.436], [8.094, 9.282, 8.137], [5.841, 5.269, 5.191], [8.494, 9.325, 5.533], [3.381, 1.658, 3.033], [1.327, 6.405, 1.582], [10.054, 0.282, 8.771], [5.847, 4.72, 7.666], [9.741, 6.268, 5.418], [1.185, 2.662, 6.862], [9.599, 1.381, 11.021], [0.424, 8.052, 7.064], [8.393, 8.375, 10.674], [3.415, 9.769, 7.314], [6.53, 0.386, 10.371], [0.386, 1.646, 4.283], [0.707, 10.941, 10.861], [8.054, 2.173, 8.996], [10.505, 4.928, 2.9], [3.598, 4.103, 1.885], [1.708, 4.209, 8.88], [6.845, 7.119, 8.979], [7.807, 0.592, 1.814], [5.64, 9.156, 9.847], [1.686, 8.957, 1.462]], "Si": [[11.017, 7.686, 8.568], [0.549, 10.061, 1.143], [0.522, 3.553, 7.982], [5.464, 7.552, 9.86], [2.766, 3.126, 2.897], [0.262, 10.599, 9.304], [3.156, 11.097, 8.232], [6.251, 1.173, 5.577], [7.43, 9.7, 6.703], [9.5, 1.675, 9.381], [0.6, 0.094, 3.821], [5.209, 10.575, 10.485], [8.227, 8.008, 9.118], [9.642, 4.794, 6.005], [1.939, 7.682, 2.49], [6.538, 4.228, 6.301], [10.914, 5.637, 1.534], [8.595, 1.824, 1.184], [9.056, 8.224, 1.039], [3.974, 3.299, 0.413]], "Y": [[5.49, 8.394, 1.901], [3.896, 3.674, 8.247], [2.602, 7.496, 7.419], [3.733, 5.688, 4.616], [2.507, 1.694, 5.492], [2.048, 5.472, 10.589], [8.134, 10.339, 3.539], [5.575, 6.776, 6.963], [4.233, 9.685, 5.206], [0.557, 2.31, 0.47], [10.5, 8.186, 5.143], [5.392, 0.849, 2.52]]}}, "structure_relaxed_by_dft": {"cubic_cell_side_angstrom": 11.015, "positions_angstrom": {"Ge": [[10.767, 3.151, 3.42], [6.573, 2.084, 10.292]], "O": [[5.987, 8.683, 6.365], [5.91, 2.595, 6.163], [10.022, 6.903, 1.391], [3.815, 10.612, 9.478], [0.407, 4.881, 0.302], [5.272, 2.323, 0.858], [6.839, 0.109, 6.73], [7.079, 1.135, 4.271], [4.71, 10.417, 1.041], [10.603, 4.768, 7.178], [10.367, 10.219, 4.1], [3.46, 1.253, 7.395], [10.737, 8.957, 9.348], [0.819, 0.189, 2.211], [3.858, 7.452, 5.591], [7.914, 8.419, 2.24], [10.014, 3.529, 4.959], [5.107, 2.565, 9.511], [2.611, 3.824, 4.056], [4.078, 7.178, 8.805], [1.148, 7.861, 3.91], [1.168, 6.871, 9.128], [4.703, 0.636, 5.075], [7.638, 2.934, 0.471], [9.497, 2.442, 2.429], [2.797, 2.168, 10.649], [2.042, 10.661, 4.591], [1.417, 10.842, 8.27], [3.971, 4.508, 10.103], [10.074, 9.494, 1.228], [4.69, 6.85, 0.338], [3.301, 5.347, 6.722], [9.336, 6.917, 8.685], [5.833, 9.789, 3.439], [10.587, 2.705, 8.808], [8.07, 4.245, 6.437], [3.629, 7.854, 2.915], [1.115, 2.904, 2.123], [7.87, 9.06, 8.18], [5.796, 5.128, 5.237], [8.412, 9.301, 5.565], [3.422, 1.73, 2.984], [1.643, 6.418, 1.794], [9.87, 0.263, 8.766], [5.786, 4.602, 7.724], [9.424, 6.216, 5.301], [1.556, 2.948, 6.82], [9.707, 1.641, 10.949], [0.253, 7.893, 7.007], [8.315, 8.162, 10.735], [3.264, 9.562, 7.092], [6.402, 0.317, 10.221], [0.54, 1.669, 4.292], [0.731, 10.873, 10.721], [7.884, 2.144, 8.992], [10.745, 4.913, 2.954], [3.383, 3.972, 1.401], [1.586, 4.161, 9.05], [6.634, 6.942, 9.149], [7.781, 0.601, 1.718], [5.635, 8.924, 10.298], [1.671, 8.905, 1.371]], "Si": [[10.837, 7.548, 8.548], [0.574, 10.076, 1.112], [0.578, 3.675, 7.854], [5.212, 7.391, 9.938], [2.682, 3.098, 2.581], [0.19, 10.484, 9.224], [3.057, 10.859, 8.052], [6.176, 1.093, 5.611], [7.299, 9.546, 6.715], [9.376, 1.709, 9.296], [0.67, 0.096, 3.832], [5.072, 10.467, 10.467], [8.059, 7.811, 9.188], [9.534, 4.745, 5.903], [2.03, 7.838, 2.578], [6.48, 4.096, 6.364], [0.104, 5.723, 1.638], [8.623, 1.884, 1.216], [9.083, 8.201, 1.143], [4.104, 3.09, 10.981]], "Y": [[5.543, 8.479, 1.768], [3.684, 3.529, 8.086], [2.442, 7.424, 7.266], [3.738, 5.584, 4.575], [2.639, 1.736, 5.303], [2.443, 5.829, 10.632], [8.152, 10.352, 3.528], [5.448, 6.647, 7.007], [4.135, 9.473, 4.952], [0.817, 2.744, 10.88], [10.298, 8.11, 5.086], [5.412, 0.916, 2.569]]}}, "run_times": ["melt and quench on the learned potential PET-MAD-S 1.6 (with VASP's single points, to correct its pressure), 6 runs (96 to 99 atoms): 5,118 to 7,444 s each on 4 vCPUs (AMD EPYC, Intel Xeon).", "r²SCAN+rVV10 relaxation in VASP, 6 runs (96 to 99 atoms): 394 to 1,539 s each on 16 vCPUs (AMD EPYC, Intel Xeon).", "r²SCAN response to a field in VASP, 4 runs (96 to 99 atoms): 1,271 to 2,756 s each on 16 vCPUs (AMD EPYC).", "r²SCAN+rVV10 force constants in VASP, 4 runs (96 to 99 atoms): 639 to 1,496 s each on 16 vCPUs (AMD EPYC, Intel Xeon).", "r²SCAN+rVV10 elastic constants in VASP, 6 runs (96 to 99 atoms): 1,523 to 2,320 s each on 16 vCPUs (AMD EPYC, Intel Xeon).", "HSE06 levels in VASP, 4 runs (96 to 99 atoms): 137 to 245 s each on 16 vCPUs (AMD EPYC, Intel Xeon).", "r²SCAN optical spectrum in VASP, 4 runs (96 to 99 atoms): 678 to 1,116 s each on 16 vCPUs (AMD EPYC)."]}